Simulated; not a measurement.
{"material": "amorphous Nb₀.₈Si₀.₂O₂.₄ on GaP", "family": "amorphous insulators on silicon, germanium and other cubic channels", "design": {"channel": "GaP", "host": "Nb", "guest": "Si", "share": 0.2, "nitrogen": 0}, "what": "one periodic stack of amorphous Nb₀.₈Si₀.₂O₂.₄ and GaP(001), with two interfaces", "formula": "Ga48Nb28O96P40Si7", "method": "A stack is periodic, with two abrupt interfaces on GaP(001), and has no native oxide, interlayer, hydrogen or fixed charge. Both of the channel's faces end in Ga. The insulator has just enough extra anions to take the electrons of the faces' cut bonds. The insulator was melted and quenched between the faces by the learned potential PET-MAD, with every mass set to 25 u, under restraints that keep the channel whole, its back bonds free of anions, the anions apart and the film unpolarised. Then r²SCAN relaxed it for up to about eight steps at one k-point, with the channel's inner planes held, and lined up the two sides by the potentials at their atoms. The insulator's edges are medians over 6 cells of the glass alone, which PET-MAD quenched and r²SCAN relaxed. They are from PBE0 with 1/ε∞ of exact exchange, in one snapshot of PET-MAD's zero-point and 300 K vibrations. The channel's edges are HSE06's at r²SCAN's lattice, with the valence edge raised as spin–orbit coupling raises r²SCAN's. The code is our DFT code, but for the channel's lattice and spin–orbit shift and the glass's ε∞, which are VASP's.", "check_against_measurements": {"summary": "This method failed its check, against internal photoemission from one group on 12 channels and photoemission from seven groups on silicon. Between channels, a change in the insulator's conduction edge over the channel's valence edge was 0.68 eV off (root mean square), where 0.5 was allowed and predicting no change gives 0.70. A change of insulator was 0.69 eV off for electrons, against 0.64, and 0.87 for holes, against 0.92. Without silica, both were about twice as far off as predicting no change. Against internal photoemission, the conduction edges of insulators other than silica lay 0.5 eV too low on silicon, on average, and 0.5 eV too high on germanium. Barriers for holes were 0.7 eV too high on average, and Al₂O₃'s and HfO₂'s on silicon 0.9 to 2.3 eV too high. Nine of the alloy channels weren't compared, SiGe among them. The channel's gap, which the barrier for electrons subtracts, is unchecked, as are the density, the permittivity and the bonds.", "properties": {}}, "caveats": ["The potential feels no long-range field, and it sets where the ions near the interface end up, and so the interface's dipole. Melting eight pairs again in r²SCAN moved their mean barriers by up to 0.7 eV, and the standard errors leave that out.", "A stack has a gap if r²SCAN gives it over 0.3 eV at its one k-point. The others are averaged in, and the mean is unsound if they are the majority.", "By our own rule, a cell is partly crystallised if its cations' strongest Bragg peak is over half a perfect crystal's. Glassy ones have 0.15 to 0.4 of it, and some lie between.", "The hybrid's gaps of these glasses can miss those of real films by about 2 eV either way. Silica's is 9.9 eV against a measured 8.9 (Afanas'ev and Stesmans, 2000)."], "this_stack": {"electron_barrier_ev": -0.144, "hole_barrier_ev": 3.601, "r2scan_gap_at_one_k_point_ev": 0.892}, "mean_of_all_stacks": {"electron_barrier_ev": 0.018, "hole_barrier_ev": 3.44, "percent_with_a_gap": 90.0}, "partly_crystallised": false, "strongest_bragg_peak_of_the_cations": 0.251, "mean_atom_of_the_channel_faces": {"bonds_to_insulator_anions": 2.0, "bonds_to_insulator_cations": 0.0, "bonds_along_the_face": 0.0, "share_with_under_four_bonds": 0.062}, "largest_force_left_ev_angstrom": 0.138, "quench_ps": 13.8, "structure_from_learned_potential": {"lattice_angstrom": [[10.9, 0.0, 0.0], [0.0, 10.9, 0.0], [0.0, 0.0, 35.447]], "sites_fractional": [["Ga", 0.9778, 0.9467, 0.3933], ["Ga", 0.2394, 0.2341, 0.3748], ["Ga", 0.0075, 0.5052, 0.3858], ["Ga", 0.2401, 0.7355, 0.3803], ["Ga", 0.4645, 0.935, 0.3886], ["Ga", 0.7998, 0.278, 0.3883], ["Ga", 0.5348, 0.535, 0.3893], ["Ga", 0.7351, 0.7487, 0.3795], ["P", 0.1258, 0.379, 0.3444], ["P", 0.3848, 0.1112, 0.3493], ["P", 0.1172, 0.8718, 0.3459], ["P", 0.3798, 0.6156, 0.3463], ["P", 0.6346, 0.3772, 0.3525], ["P", 0.8833, 0.1188, 0.3489], ["P", 0.6131, 0.8745, 0.3427], ["P", 0.879, 0.6276, 0.3466], ["Ga", 0.9963, 0.2441, 0.3079], ["Ga", 0.2472, 0.9987, 0.3084], ["Ga", 0.9977, 0.7495, 0.3068], ["Ga", 0.255, 0.4999, 0.3068], ["Ga", 0.507, 0.2525, 0.3109], ["Ga", 0.7504, 0.0054, 0.309], ["Ga", 0.4947, 0.7445, 0.3065], ["Ga", 0.7499, 0.4995, 0.3096], ["P", 0.125, 0.125, 0.2691], ["P", 0.375, 0.375, 0.2691], ["P", 0.125, 0.625, 0.2691], ["P", 0.375, 0.875, 0.2691], ["P", 0.625, 0.125, 0.2691], ["P", 0.875, 0.375, 0.2691], ["P", 0.625, 0.625, 0.2691], ["P", 0.875, 0.875, 0.2691], ["Ga", 0.0, 0.0, 0.2306], ["Ga", 0.25, 0.25, 0.2306], ["Ga", 0.0, 0.5, 0.2306], ["Ga", 0.25, 0.75, 0.2306], ["Ga", 0.5, 0.0, 0.2306], ["Ga", 0.75, 0.25, 0.2306], ["Ga", 0.5, 0.5, 0.2306], ["Ga", 0.75, 0.75, 0.2306], ["P", 0.125, 0.375, 0.1922], ["P", 0.375, 0.125, 0.1922], ["P", 0.125, 0.875, 0.1922], ["P", 0.375, 0.625, 0.1922], ["P", 0.625, 0.375, 0.1922], ["P", 0.875, 0.125, 0.1922], ["P", 0.625, 0.875, 0.1922], ["P", 0.875, 0.625, 0.1922], ["Ga", 0.0, 0.25, 0.1538], ["Ga", 0.25, 0.0, 0.1538], ["Ga", 0.0, 0.75, 0.1538], ["Ga", 0.25, 0.5, 0.1538], ["Ga", 0.5, 0.25, 0.1538], ["Ga", 0.75, 0.0, 0.1538], ["Ga", 0.5, 0.75, 0.1538], ["Ga", 0.75, 0.5, 0.1538], ["P", 0.125, 0.125, 0.1153], ["P", 0.375, 0.375, 0.1153], ["P", 0.125, 0.625, 0.1153], ["P", 0.375, 0.875, 0.1153], ["P", 0.625, 0.125, 0.1153], ["P", 0.875, 0.375, 0.1153], ["P", 0.625, 0.625, 0.1153], ["P", 0.875, 0.875, 0.1153], ["Ga", 0.0022, 0.9993, 0.0764], ["Ga", 0.2515, 0.2522, 0.0765], ["Ga", 0.0008, 0.5016, 0.0754], ["Ga", 0.2442, 0.7514, 0.0769], ["Ga", 0.4991, 0.0008, 0.079], ["Ga", 0.7521, 0.2491, 0.0764], ["Ga", 0.5011, 0.4977, 0.0772], ["Ga", 0.7522, 0.7479, 0.0777], ["P", 0.1295, 0.3763, 0.037], ["P", 0.376, 0.1217, 0.0401], ["P", 0.1177, 0.873, 0.0363], ["P", 0.3761, 0.626, 0.0424], ["P", 0.6222, 0.3701, 0.0365], ["P", 0.8783, 0.1237, 0.0377], ["P", 0.6234, 0.8736, 0.0433], ["P", 0.8743, 0.6312, 0.0364], ["Ga", 0.998, 0.2548, 0.9997], ["Ga", 0.2737, 0.9748, 0.0027], ["Ga", 0.9658, 0.782, 0.9953], ["Ga", 0.2474, 0.5193, 0.0023], ["Ga", 0.5234, 0.2125, 0.0017], ["Ga", 0.7401, 0.9961, 0.0049], ["Ga", 0.4846, 0.7662, 0.0059], ["Ga", 0.7654, 0.4835, 0.0024], ["O", 0.0794, 0.4496, 0.5403], ["O", 0.1519, 0.4791, 0.8275], ["O", 0.8144, 0.8892, 0.4059], ["O", 0.2885, 0.3403, 0.8897], ["Nb", 0.5655, 0.0603, 0.9241], ["O", 0.1884, 0.6068, 0.5927], ["O", 0.67, 0.6689, 0.7245], ["O", 0.6668, 0.5036, 0.6072], ["O", 0.0158, 0.4833, 0.6485], ["O", 0.8675, 0.5079, 0.8893], ["O", 0.059, 0.6426, 0.878], ["O", 0.6265, 0.8329, 0.5378], ["Nb", 0.7359, 0.1793, 0.8555], ["O", 0.6358, 0.1035, 0.9779], ["Nb", 0.5361, 0.7437, 0.742], ["O", 0.9185, 0.3804, 0.4074], ["Nb", 0.7822, 0.9289, 0.5435], ["O", 0.8497, 0.8117, 0.568], ["O", 0.4556, 0.2778, 0.6281], ["Nb", 0.4077, 0.3638, 0.9265], ["O", 0.9134, 0.1314, 0.8567], ["Nb", 0.0986, 0.7145, 0.4606], ["O", 0.0352, 0.2612, 0.6857], ["O", 0.5171, 0.8889, 0.7158], ["Nb", 0.8813, 0.662, 0.8642], ["O", 0.5248, 0.6931, 0.8871], ["O", 0.1666, 0.0728, 0.8908], ["O", 0.0218, 0.5616, 0.4768], ["O", 0.9458, 0.008, 0.5335], ["O", 0.5476, 0.7641, 0.7941], ["O", 0.8985, 0.5395, 0.584], ["O", 0.6377, 0.9033, 0.939], ["O", 0.2616, 0.6899, 0.4702], ["O", 0.5841, 0.1913, 0.8897], ["O", 0.7358, 0.1807, 0.4281], ["O", 0.04, 0.3255, 0.8835], ["O", 0.8327, 0.3574, 0.7072], ["Nb", 0.9061, 0.3968, 0.9292], ["O", 0.4049, 0.01, 0.9099], ["O", 0.7626, 0.7092, 0.9123], ["O", 0.9279, 0.1977, 0.6146], ["Si", 0.6804, 0.4747, 0.819], ["O", 0.7222, 0.0231, 0.8923], ["O", 0.1707, 0.4886, 0.7106], ["Nb", 0.244, 0.6449, 0.7129], ["O", 0.4631, 0.2191, 0.9517], ["O", 0.1713, 0.9399, 0.5596], ["O", 0.4409, 0.0501, 0.6593], ["O", 0.8339, 0.8827, 0.9787], ["Nb", 0.0099, 0.1472, 0.8998], ["O", 0.7551, 0.9708, 0.487], ["O", 0.4071, 0.6301, 0.7316], ["O", 0.9417, 0.6409, 0.8121], ["O", 0.0306, 0.2411, 0.9492], ["O", 0.1107, 0.0353, 0.6265], ["O", 0.9921, 0.7546, 0.9447], ["Nb", 0.4878, 0.6605, 0.8357], ["Nb", 0.0953, 0.2057, 0.6402], ["Nb", 0.1535, 0.4598, 0.8824], ["Nb", 0.3946, 0.8873, 0.6743], ["Nb", 0.6228, 0.6156, 0.9263], ["Nb", 0.0653, 0.4894, 0.5921], ["O", 0.4514, 0.4876, 0.4333], ["O", 0.2203, 0.0466, 0.9598], ["O", 0.7246, 0.6037, 0.8389], ["Nb", 0.0002, 0.4351, 0.6981], ["O", 0.0032, 0.4405, 0.7595], ["O", 0.8879, 0.5768, 0.7091], ["O", 0.6858, 0.2741, 0.633], ["O", 0.6399, 0.6491, 0.407], ["Nb", 0.7767, 0.2138, 0.5945], ["O", 0.2896, 0.8672, 0.6227], ["O", 0.2305, 0.6596, 0.6616], ["O", 0.5695, 0.979, 0.4279], ["O", 0.1954, 0.1921, 0.423], ["O", 0.2236, 0.8461, 0.9153], ["Nb", 0.7299, 0.0141, 0.4378], ["Nb", 0.81, 0.8928, 0.9196], ["Nb", 0.0778, 0.1595, 0.4584], ["O", 0.0368, 0.3088, 0.4822], ["O", 0.2682, 0.5738, 0.9059], ["Nb", 0.7441, 0.4928, 0.722], ["O", 0.5373, 0.4621, 0.9122], ["O", 0.068, 0.8135, 0.5055], ["O", 0.7459, 0.5002, 0.9504], ["O", 0.2575, 0.2028, 0.6603], ["O", 0.3923, 0.8783, 0.9836], ["O", 0.3322, 0.6715, 0.8301], ["Si", 0.2214, 0.9797, 0.6001], ["O", 0.7726, 0.3504, 0.5611], ["O", 0.1244, 0.6211, 0.4076], ["O", 0.892, 0.3821, 0.9864], ["O", 0.4558, 0.5112, 0.5207], ["O", 0.5303, 0.4964, 0.8212], ["O", 0.4625, 0.7492, 0.6528], ["O", 0.3209, 0.0931, 0.5971], ["O", 0.6038, 0.4524, 0.6876], ["Si", 0.0775, 0.949, 0.524], ["O", 0.1891, 0.6534, 0.9765], ["Si", 0.374, 0.1581, 0.6354], ["O", 0.7235, 0.0612, 0.5765], ["Nb", 0.5518, 0.68, 0.5316], ["O", 0.1446, 0.6785, 0.7569], ["O", 0.4943, 0.7008, 0.484], ["Nb", 0.3814, 0.5512, 0.4761], ["O", 0.068, 0.4891, 0.9313], ["O", 0.7256, 0.3511, 0.8385], ["O", 0.8298, 0.2581, 0.9121], ["O", 0.9588, 0.0723, 0.4337], ["O", 0.4227, 0.5219, 0.6282], ["Nb", 0.1493, 0.6939, 0.9265], ["Nb", 0.5604, 0.4142, 0.6386], ["O", 0.0531, 0.8433, 0.4302], ["Si", 0.0931, 0.4429, 0.4947], ["O", 0.6984, 0.5808, 0.539], ["Nb", 0.3418, 0.669, 0.6161], ["O", 0.3429, 0.8406, 0.4057], ["O", 0.5622, 0.6637, 0.9711], ["O", 0.9369, 0.0134, 0.9258], ["O", 0.4291, 0.7027, 0.5714], ["O", 0.8846, 0.8333, 0.8722], ["O", 0.3438, 0.4292, 0.9691], ["O", 0.6849, 0.0993, 0.8172], ["O", 0.7156, 0.4725, 0.7737], ["O", 0.2744, 0.8393, 0.7072], ["Nb", 0.0677, 0.5593, 0.7885], ["O", 0.1322, 0.3312, 0.605], ["Si", 0.7622, 0.4989, 0.5709], ["Si", 0.2567, 0.9929, 0.919], ["O", 0.2358, 0.4471, 0.4824], ["O", 0.1403, 0.0488, 0.4939]]}, "structure_after_r2scan": {"lattice_angstrom": [[10.9, 0.0, 0.0], [0.0, 10.9, 0.0], [0.0, 0.0, 35.447]], "sites_fractional": [["Ga", 0.977, 0.955, 0.3915], ["Ga", 0.2397, 0.2378, 0.3742], ["Ga", 0.0084, 0.5095, 0.3854], ["Ga", 0.2407, 0.7406, 0.3799], ["Ga", 0.4663, 0.9415, 0.387], ["Ga", 0.7998, 0.2833, 0.3877], ["Ga", 0.5359, 0.539, 0.3886], ["Ga", 0.7358, 0.7536, 0.379], ["P", 0.1267, 0.3825, 0.344], ["P", 0.3846, 0.1146, 0.3488], ["P", 0.1171, 0.8746, 0.3452], ["P", 0.3801, 0.618, 0.3465], ["P", 0.6345, 0.3795, 0.3523], ["P", 0.8844, 0.1229, 0.3487], ["P", 0.6139, 0.8772, 0.3418], ["P", 0.8791, 0.631, 0.3466], ["Ga", 0.9986, 0.2466, 0.3076], ["Ga", 0.2481, 0.9999, 0.3081], ["Ga", 0.9988, 0.7504, 0.3064], ["Ga", 0.2566, 0.5017, 0.3065], ["Ga", 0.5073, 0.254, 0.3105], ["Ga", 0.7521, 0.0065, 0.3086], ["Ga", 0.4954, 0.7454, 0.3063], ["Ga", 0.7507, 0.5012, 0.3094], ["P", 0.125, 0.125, 0.2691], ["P", 0.375, 0.375, 0.2691], ["P", 0.125, 0.625, 0.2691], ["P", 0.375, 0.875, 0.2691], ["P", 0.625, 0.125, 0.2691], ["P", 0.875, 0.375, 0.2691], ["P", 0.625, 0.625, 0.2691], ["P", 0.875, 0.875, 0.2691], ["Ga", 0.0, 0.0, 0.2306], ["Ga", 0.25, 0.25, 0.2306], ["Ga", 0.0, 0.5, 0.2306], ["Ga", 0.25, 0.75, 0.2306], ["Ga", 0.5, 0.0, 0.2306], ["Ga", 0.75, 0.25, 0.2306], ["Ga", 0.5, 0.5, 0.2306], ["Ga", 0.75, 0.75, 0.2306], ["P", 0.125, 0.375, 0.1922], ["P", 0.375, 0.125, 0.1922], ["P", 0.125, 0.875, 0.1922], ["P", 0.375, 0.625, 0.1922], ["P", 0.625, 0.375, 0.1922], ["P", 0.875, 0.125, 0.1922], ["P", 0.625, 0.875, 0.1922], ["P", 0.875, 0.625, 0.1922], ["Ga", 0.0, 0.25, 0.1538], ["Ga", 0.25, 0.0, 0.1538], ["Ga", 0.0, 0.75, 0.1538], ["Ga", 0.25, 0.5, 0.1538], ["Ga", 0.5, 0.25, 0.1538], ["Ga", 0.75, 0.0, 0.1538], ["Ga", 0.5, 0.75, 0.1538], ["Ga", 0.75, 0.5, 0.1538], ["P", 0.125, 0.125, 0.1153], ["P", 0.375, 0.375, 0.1153], ["P", 0.125, 0.625, 0.1153], ["P", 0.375, 0.875, 0.1153], ["P", 0.625, 0.125, 0.1153], ["P", 0.875, 0.375, 0.1153], ["P", 0.625, 0.625, 0.1153], ["P", 0.875, 0.875, 0.1153], ["Ga", 0.0024, 0.9995, 0.076], ["Ga", 0.2485, 0.2541, 0.0768], ["Ga", 0.0029, 0.501, 0.0745], ["Ga", 0.2438, 0.7497, 0.076], ["Ga", 0.4984, 0.9996, 0.0793], ["Ga", 0.7516, 0.2497, 0.0765], ["Ga", 0.4997, 0.5004, 0.0767], ["Ga", 0.7501, 0.7484, 0.0782], ["P", 0.1345, 0.3782, 0.0341], ["P", 0.3695, 0.1186, 0.0417], ["P", 0.1151, 0.8706, 0.0348], ["P", 0.3773, 0.6289, 0.0394], ["P", 0.6201, 0.3689, 0.0361], ["P", 0.8796, 0.1275, 0.0367], ["P", 0.6214, 0.8725, 0.0426], ["P", 0.8702, 0.6313, 0.0367], ["Ga", 0.9956, 0.2614, 0.9975], ["Ga", 0.2675, 0.98, 0.0013], ["Ga", 0.9541, 0.7823, 0.9953], ["Ga", 0.2658, 0.5091, 0.9968], ["Ga", 0.5178, 0.2077, 0.0043], ["Ga", 0.74, 0.9987, 0.0059], ["Ga", 0.4813, 0.7764, 0.0024], ["Ga", 0.762, 0.4849, 0.0021], ["O", 0.0773, 0.4651, 0.5394], ["O", 0.1409, 0.486, 0.827], ["O", 0.8145, 0.8959, 0.4046], ["O", 0.2892, 0.3302, 0.8877], ["Nb", 0.5331, 0.052, 0.9294], ["O", 0.1885, 0.6272, 0.5911], ["O", 0.672, 0.6717, 0.7278], ["O", 0.6631, 0.5227, 0.6027], ["O", 0.0184, 0.4949, 0.6471], ["O", 0.8508, 0.5163, 0.8874], ["O", 0.0285, 0.6707, 0.876], ["O", 0.6251, 0.8488, 0.5388], ["Nb", 0.7023, 0.1909, 0.8593], ["O", 0.6276, 0.0977, 0.979], ["Nb", 0.5393, 0.7548, 0.7418], ["O", 0.9188, 0.3846, 0.4067], ["Nb", 0.7827, 0.945, 0.5424], ["O", 0.8525, 0.8254, 0.565], ["O", 0.4714, 0.2888, 0.6203], ["Nb", 0.425, 0.335, 0.9211], ["O", 0.8754, 0.1386, 0.8567], ["Nb", 0.0991, 0.7239, 0.4593], ["O", 0.0437, 0.278, 0.6841], ["O", 0.5303, 0.8989, 0.7132], ["Nb", 0.8631, 0.6745, 0.8636], ["O", 0.5131, 0.6913, 0.8848], ["O", 0.1386, 0.0711, 0.8892], ["O", 0.0218, 0.5707, 0.4753], ["O", 0.9475, 0.0219, 0.5315], ["O", 0.5412, 0.7781, 0.7934], ["O", 0.8987, 0.5558, 0.5833], ["O", 0.6098, 0.8948, 0.9387], ["O", 0.2637, 0.7011, 0.4678], ["O", 0.5452, 0.209, 0.8964], ["O", 0.7337, 0.1871, 0.427], ["O", 0.023, 0.324, 0.8795], ["O", 0.8405, 0.3615, 0.71], ["Nb", 0.8932, 0.4063, 0.927], ["O", 0.378, 0.0133, 0.9076], ["O", 0.7506, 0.712, 0.9129], ["O", 0.9431, 0.2277, 0.6094], ["Si", 0.6623, 0.4805, 0.817], ["O", 0.6851, 0.0388, 0.8967], ["O", 0.1728, 0.5082, 0.7082], ["Nb", 0.2445, 0.6647, 0.7123], ["O", 0.4404, 0.1962, 0.9569], ["O", 0.1692, 0.9519, 0.5595], ["O", 0.4452, 0.0684, 0.6565], ["O", 0.8212, 0.8812, 0.9765], ["Nb", 0.9852, 0.153, 0.8981], ["O", 0.7552, 0.9776, 0.4867], ["O", 0.4077, 0.6451, 0.7301], ["O", 0.9275, 0.6573, 0.8096], ["O", 0.0153, 0.243, 0.9459], ["O", 0.1202, 0.0594, 0.6258], ["O", 0.9863, 0.7395, 0.9468], ["Nb", 0.4752, 0.6683, 0.8332], ["Nb", 0.1048, 0.2309, 0.6381], ["Nb", 0.157, 0.4436, 0.8797], ["Nb", 0.4072, 0.9053, 0.6734], ["Nb", 0.6112, 0.612, 0.9245], ["Nb", 0.0678, 0.5073, 0.5909], ["O", 0.4524, 0.4978, 0.4337], ["O", 0.1972, 0.0441, 0.9591], ["O", 0.7085, 0.6091, 0.8358], ["Nb", 0.003, 0.4519, 0.6977], ["O", 0.0079, 0.4729, 0.7573], ["O", 0.8792, 0.5818, 0.7037], ["O", 0.7006, 0.2995, 0.6303], ["O", 0.6426, 0.6511, 0.4062], ["Nb", 0.7875, 0.2363, 0.5915], ["O", 0.2931, 0.8834, 0.6214], ["O", 0.2323, 0.6772, 0.6604], ["O", 0.5746, 0.9837, 0.4257], ["O", 0.1897, 0.195, 0.4218], ["O", 0.2034, 0.8466, 0.9136], ["Nb", 0.733, 0.0213, 0.4369], ["Nb", 0.7807, 0.9006, 0.9189], ["Nb", 0.075, 0.1668, 0.458], ["O", 0.0392, 0.3186, 0.4818], ["O", 0.2488, 0.5803, 0.8947], ["Nb", 0.7421, 0.4923, 0.7212], ["O", 0.5359, 0.4575, 0.9079], ["O", 0.0706, 0.8244, 0.5043], ["O", 0.7365, 0.5025, 0.95], ["O", 0.271, 0.2315, 0.6552], ["O", 0.3996, 0.9011, 0.9805], ["O", 0.3206, 0.6841, 0.8244], ["Si", 0.2253, 0.9957, 0.5989], ["O", 0.7744, 0.3697, 0.5571], ["O", 0.1239, 0.6279, 0.4069], ["O", 0.8941, 0.3934, 0.9842], ["O", 0.458, 0.5285, 0.5207], ["O", 0.5127, 0.5068, 0.8154], ["O", 0.4671, 0.7656, 0.6505], ["O", 0.3273, 0.1062, 0.5936], ["O", 0.6088, 0.4611, 0.6847], ["Si", 0.079, 0.9599, 0.5228], ["O", 0.2035, 0.6406, 0.97], ["Si", 0.3833, 0.1752, 0.6308], ["O", 0.7321, 0.083, 0.5753], ["Nb", 0.5534, 0.6959, 0.5305], ["O", 0.1422, 0.6967, 0.7551], ["O", 0.4957, 0.717, 0.4832], ["Nb", 0.3818, 0.564, 0.4757], ["O", 0.0631, 0.4906, 0.9252], ["O", 0.6956, 0.3592, 0.84], ["O", 0.8093, 0.2706, 0.9121], ["O", 0.9542, 0.0788, 0.4345], ["O", 0.4244, 0.537, 0.6274], ["Nb", 0.1363, 0.6895, 0.9244], ["Nb", 0.5627, 0.4308, 0.6349], ["O", 0.0543, 0.8514, 0.4285], ["Si", 0.0933, 0.4537, 0.4938], ["O", 0.7047, 0.6004, 0.5353], ["Nb", 0.3421, 0.6878, 0.6152], ["O", 0.3441, 0.8478, 0.4039], ["O", 0.5447, 0.6612, 0.9679], ["O", 0.9076, 0.0197, 0.9238], ["O", 0.4287, 0.7174, 0.5706], ["O", 0.8412, 0.8491, 0.87], ["O", 0.356, 0.4179, 0.9618], ["O", 0.6411, 0.1145, 0.8218], ["O", 0.7082, 0.4675, 0.7727], ["O", 0.2825, 0.8574, 0.7043], ["Nb", 0.0645, 0.5854, 0.7904], ["O", 0.1472, 0.3557, 0.6026], ["Si", 0.7647, 0.5174, 0.5678], ["Si", 0.2302, 0.9937, 0.9177], ["O", 0.2374, 0.4593, 0.4826], ["O", 0.1445, 0.0582, 0.493]]}, "definitions": "The barrier for holes is the channel's valence edge less the insulator's, and that for electrons is the insulator's conduction edge less the channel's. By our own rule, the glass's valence edge passes over one filled level for every 20 anions, which in oxides usually puts it 0.2 to 0.7 eV under the highest, and with nitrogen can put it further. Its conduction edge passes over up to as many empty levels that are spread over fewer than ten atoms.", "run_times": ["r²SCAN and HSE06 on the channel's crystal in our DFT code (8 atoms): 15 s on 16 vCPUs (AMD EPYC).", "melt, quench and vibrations of the glass with PET-MAD, 6 runs (102 atoms): 1,927 to 2,257 s each on 4 vCPUs (AMD EPYC).", "r²SCAN relaxation of the glass in our DFT code, 6 runs (102 atoms): 293 to 1,144 s each on 16 vCPUs (AMD EPYC, Intel Xeon).", "levels of the glass in our DFT code, once with HSE06 and twice with dielectric-dependent PBE0, 6 runs (102 atoms): 356 to 1,213 s each on 16 vCPUs (AMD EPYC, Intel Xeon).", "melt and quench of the insulator on the channel with PET-MAD, 10 runs (219 atoms): 562 to 2,182 s each on 16 vCPUs (AMD EPYC, Intel Xeon).", "r²SCAN relaxation of the stack in our DFT code, 10 runs (219 atoms): 243 to 984 s each on 16 vCPUs (AMD EPYC, Intel Xeon)."]}